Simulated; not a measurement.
{"material": "amorphous Ga₀.₆Al₀.₄O₁.₅ on 4H-SiC", "family": "amorphous insulators on GaN and silicon carbide", "design": {"channel": "4H-SiC", "host": "Ga", "guest": "Al", "share": 0.4, "nitrogen": 0}, "what": "one periodic stack of amorphous Ga₀.₆Al₀.₄O₁.₅ and 4H-SiC(0001), with two interfaces", "formula": "Al18Ga28C120H24O81Si120", "method": "Quenched from the melt with the learned potential PET-MAD, and partly relaxed in r²SCAN with the channel's inner planes held. The barriers use this stack's line-up, HSE06 edges for the channel, and dielectric-dependent PBE0 edges for the vibrating glass. The channel is two mirrored halves, whose backs are capped with hydrogen and face each other across a gap.", "check_against_measurements": {"summary": "Barriers for holes were compared with 18 photoemission values from three groups, mostly of simple oxides on GaN. A change of insulator within one group's values was 0.63 eV off, against 1.03 eV for predicting no change, but among the metal oxides alone it was hardly better than predicting no change. Barriers for electrons failed the same check (1.6 eV off, no better than no change), and oxynitrides, the interface's own dipole and the other properties are unchecked.", "properties": {"barrier for holes": {"bar": "missed, with an error in a change of 0.63 eV, where 0.5 was allowed and predicting no change gives 1.03", "least_change_taken_as_resolved": "0.65 eV"}}, "failed": {"barrier for electrons": "an error in a change of 1.63 eV, against a bar of 0.50 and 1.60 for predicting no change"}}, "known_limit": "Against 12 measured cases on GaN and SiC, ten of this method's conduction edges were within about 0.8 eV, as often high as low. MgO's was about 3 eV too low, and that of an oxide of Al and Ti 1.5 eV too high. So a change in the barrier for electrons between insulators was no better than predicting none.", "caveats": ["By our own rule, a cell is partly crystallised if its cations' strongest Bragg peak is over half a perfect crystal's. Glassy ones have 0.15 to 0.4 of it, and some lie between.", "The hybrid's gaps of these glasses can miss those of real films by about 2 eV either way. Silica's is 9.9 eV against a measured 8.9 (Afanas'ev and Stesmans, 2000), and MgO's barriers on GaN are 2.3 eV for holes and 0.1 for electrons, against a measured 1.2 and 2.8 (Supardan and colleagues, 2019)."], "quench_ps": 14.4, "partly_crystallised": false, "strongest_bragg_peak_of_the_cations": 0.229, "barriers_ev": {"electrons": -0.8, "holes": 3.047}, "r2scan_gap_at_one_k_point_ev": 1.923, "largest_force_left_ev_angstrom": 0.122, "structure_from_learned_potential": {"lattice_angstrom": [[9.228, 5.328, 0.0], [-9.228, 5.328, 0.0], [0.0, 0.0, 45.066]], "sites_fractional": [["Si", 0.0035, 0.5038, 0.6088], ["Si", 0.1699, 0.8376, 0.607], ["Si", 0.9993, 0.001, 0.6094], ["Si", 0.1653, 0.3341, 0.6095], ["Si", 0.3319, 0.6663, 0.6082], ["Si", 0.3341, 0.1676, 0.608], ["Si", 0.5039, 0.503, 0.6099], ["Si", 0.6673, 0.8343, 0.6079], ["Si", 0.4985, 0.0012, 0.6075], ["Si", 0.6703, 0.3372, 0.61], ["Si", 0.8344, 0.6687, 0.6084], ["Si", 0.8366, 0.1677, 0.6092], ["C", 0.1689, 0.67, 0.5938], ["C", 0.335, 0.002, 0.5929], ["C", 0.1655, 0.168, 0.5952], ["C", 0.334, 0.5, 0.5954], ["C", 0.5, 0.8341, 0.5946], ["C", 0.5023, 0.3359, 0.5951], ["C", 0.6684, 0.6686, 0.5943], ["C", 0.8339, 0.9999, 0.5944], ["C", 0.6679, 0.168, 0.5955], ["C", 0.8358, 0.5029, 0.5949], ["C", 0.0011, 0.8355, 0.5946], ["C", 0.0011, 0.3355, 0.5943], ["Si", 0.167, 0.667, 0.5522], ["Si", 0.3338, 0.0003, 0.5518], ["Si", 0.166, 0.167, 0.5529], ["Si", 0.3332, 0.4995, 0.553], ["Si", 0.4998, 0.8333, 0.5524], ["Si", 0.5006, 0.334, 0.553], ["Si", 0.6669, 0.6668, 0.5525], ["Si", 0.8336, 0.9999, 0.5526], ["Si", 0.6669, 0.1672, 0.553], ["Si", 0.8336, 0.5003, 0.5528], ["Si", 0.9999, 0.8337, 0.5525], ["Si", 0.0002, 0.3336, 0.5527], ["C", 0.1667, 0.5, 0.5384], ["C", 0.3333, 0.8333, 0.5384], ["C", 0.1667, 1.0, 0.5384], ["C", 0.3333, 0.3333, 0.5384], ["C", 0.5, 0.6667, 0.5384], ["C", 0.5, 0.1667, 0.5384], ["C", 0.6667, 0.5, 0.5384], ["C", 0.8333, 0.8333, 0.5384], ["C", 0.6667, 1.0, 0.5384], ["C", 0.8333, 0.3333, 0.5384], ["C", 0.0, 0.6667, 0.5384], ["C", 0.0, 0.1667, 0.5384], ["Si", 0.1667, 0.5, 0.4964], ["Si", 0.3333, 0.8333, 0.4964], ["Si", 0.1667, 1.0, 0.4964], ["Si", 0.3333, 0.3333, 0.4964], ["Si", 0.5, 0.6667, 0.4964], ["Si", 0.5, 0.1667, 0.4964], ["Si", 0.6667, 0.5, 0.4964], ["Si", 0.8333, 0.8333, 0.4964], ["Si", 0.6667, 1.0, 0.4964], ["Si", 0.8333, 0.3333, 0.4964], ["Si", 0.0, 0.6667, 0.4964], ["Si", 0.0, 0.1667, 0.4964], ["C", 0.1667, 0.6667, 0.4824], ["C", 0.3333, 0.0, 0.4824], ["C", 0.1667, 0.1667, 0.4824], ["C", 0.3333, 0.5, 0.4824], ["C", 0.5, 0.8333, 0.4824], ["C", 0.5, 0.3333, 0.4824], ["C", 0.6667, 0.6667, 0.4824], ["C", 0.8333, 0.0, 0.4824], ["C", 0.6667, 0.1667, 0.4824], ["C", 0.8333, 0.5, 0.4824], ["C", 0.0, 0.8333, 0.4824], ["C", 0.0, 0.3333, 0.4824], ["Si", 0.1667, 0.6667, 0.4405], ["Si", 0.3333, 0.0, 0.4405], ["Si", 0.1667, 0.1667, 0.4405], ["Si", 0.3333, 0.5, 0.4405], ["Si", 0.5, 0.8333, 0.4405], ["Si", 0.5, 0.3333, 0.4405], ["Si", 0.6667, 0.6667, 0.4405], ["Si", 0.8333, 0.0, 0.4405], ["Si", 0.6667, 0.1667, 0.4405], ["Si", 0.8333, 0.5, 0.4405], ["Si", 0.0, 0.8333, 0.4405], ["Si", 0.0, 0.3333, 0.4405], ["C", 1.0, 0.5, 0.4266], ["C", 0.1667, 0.8333, 0.4266], ["C", 0.0, 0.0, 0.4266], ["C", 0.1667, 0.3333, 0.4266], ["C", 0.3333, 0.6667, 0.4266], ["C", 0.3333, 0.1667, 0.4266], ["C", 0.5, 0.5, 0.4266], ["C", 0.6667, 0.8333, 0.4266], ["C", 0.5, 1.0, 0.4266], ["C", 0.6667, 0.3333, 0.4266], ["C", 0.8333, 0.6667, 0.4266], ["C", 0.8333, 0.1667, 0.4266], ["Si", 1.0, 0.5, 0.3846], ["Si", 0.1667, 0.8333, 0.3846], ["Si", 0.0, 0.0, 0.3846], ["Si", 0.1667, 0.3333, 0.3846], ["Si", 0.3333, 0.6667, 0.3846], ["Si", 0.3333, 0.1667, 0.3846], ["Si", 0.5, 0.5, 0.3846], ["Si", 0.6667, 0.8333, 0.3846], ["Si", 0.5, 1.0, 0.3846], ["Si", 0.6667, 0.3333, 0.3846], ["Si", 0.8333, 0.6667, 0.3846], ["Si", 0.8333, 0.1667, 0.3846], ["C", 0.1667, 0.6667, 0.3706], ["C", 0.3333, 0.0, 0.3706], ["C", 0.1667, 0.1667, 0.3706], ["C", 0.3333, 0.5, 0.3706], ["C", 0.5, 0.8333, 0.3706], ["C", 0.5, 0.3333, 0.3706], ["C", 0.6667, 0.6667, 0.3706], ["C", 0.8333, 0.0, 0.3706], ["C", 0.6667, 0.1667, 0.3706], ["C", 0.8333, 0.5, 0.3706], ["C", 0.0, 0.8333, 0.3706], ["C", 0.0, 0.3333, 0.3706], ["H", 0.1667, 0.6667, 0.3469], ["H", 0.3333, 0.0, 0.3469], ["H", 0.1667, 0.1667, 0.3469], ["H", 0.3333, 0.5, 0.3469], ["H", 0.5, 0.8333, 0.3469], ["H", 0.5, 0.3333, 0.3469], ["H", 0.6667, 0.6667, 0.3469], ["H", 0.8333, 0.0, 0.3469], ["H", 0.6667, 0.1667, 0.3469], ["H", 0.8333, 0.5, 0.3469], ["H", 0.0, 0.8333, 0.3469], ["H", 0.0, 0.3333, 0.3469], ["Si", 0.9947, 0.4994, 0.0026], ["Si", 0.1603, 0.8275, 0.9976], ["Si", 0.9982, 0.998, 0.9983], ["Si", 0.159, 0.3303, 0.0013], ["Si", 0.3319, 0.663, 0.9989], ["Si", 0.3299, 0.1702, 0.9986], ["Si", 0.4968, 0.4994, 0.0006], ["Si", 0.6624, 0.8316, 0.9983], ["Si", 0.4993, 0.0024, 0.999], ["Si", 0.6625, 0.3341, 0.9986], ["Si", 0.8308, 0.6687, 0.0018], ["Si", 0.8272, 0.1685, 0.9993], ["C", 0.1655, 0.6657, 0.0135], ["C", 0.3281, 0.999, 0.0115], ["C", 0.1624, 0.1653, 0.0138], ["C", 0.329, 0.4961, 0.0141], ["C", 0.4972, 0.8331, 0.013], ["C", 0.4982, 0.3336, 0.0136], ["C", 0.6624, 0.6671, 0.0143], ["C", 0.8305, 0.0007, 0.0118], ["C", 0.6643, 0.1697, 0.014], ["C", 0.8277, 0.4991, 0.0146], ["C", 0.9992, 0.834, 0.0138], ["C", 0.9945, 0.3316, 0.0145], ["Si", 0.1672, 0.6674, 0.0556], ["Si", 0.332, 0.9996, 0.0546], ["Si", 0.166, 0.1661, 0.0556], ["Si", 0.3328, 0.4993, 0.0559], ["Si", 0.4996, 0.8334, 0.0551], ["Si", 0.5, 0.3332, 0.0556], ["Si", 0.6657, 0.667, 0.0559], ["Si", 0.8326, 1.0, 0.0549], ["Si", 0.6664, 0.1675, 0.0557], ["Si", 0.8317, 0.4993, 0.0562], ["Si", 0.0006, 0.834, 0.0556], ["Si", 0.9989, 0.3326, 0.0563], ["C", 0.1667, 0.5, 0.0697], ["C", 0.3333, 0.8333, 0.0697], ["C", 0.1667, 1.0, 0.0697], ["C", 0.3333, 0.3333, 0.0697], ["C", 0.5, 0.6667, 0.0697], ["C", 0.5, 0.1667, 0.0697], ["C", 0.6667, 0.5, 0.0697], ["C", 0.8333, 0.8333, 0.0697], ["C", 0.6667, 1.0, 0.0697], ["C", 0.8333, 0.3333, 0.0697], ["C", 0.0, 0.6667, 0.0697], ["C", 0.0, 0.1667, 0.0697], ["Si", 0.1667, 0.5, 0.1117], ["Si", 0.3333, 0.8333, 0.1117], ["Si", 0.1667, 1.0, 0.1117], ["Si", 0.3333, 0.3333, 0.1117], ["Si", 0.5, 0.6667, 0.1117], ["Si", 0.5, 0.1667, 0.1117], ["Si", 0.6667, 0.5, 0.1117], ["Si", 0.8333, 0.8333, 0.1117], ["Si", 0.6667, 1.0, 0.1117], ["Si", 0.8333, 0.3333, 0.1117], ["Si", 0.0, 0.6667, 0.1117], ["Si", 0.0, 0.1667, 0.1117], ["C", 0.1667, 0.6667, 0.1257], ["C", 0.3333, 0.0, 0.1257], ["C", 0.1667, 0.1667, 0.1257], ["C", 0.3333, 0.5, 0.1257], ["C", 0.5, 0.8333, 0.1257], ["C", 0.5, 0.3333, 0.1257], ["C", 0.6667, 0.6667, 0.1257], ["C", 0.8333, 0.0, 0.1257], ["C", 0.6667, 0.1667, 0.1257], ["C", 0.8333, 0.5, 0.1257], ["C", 0.0, 0.8333, 0.1257], ["C", 0.0, 0.3333, 0.1257], ["Si", 0.1667, 0.6667, 0.1676], ["Si", 0.3333, 0.0, 0.1676], ["Si", 0.1667, 0.1667, 0.1676], ["Si", 0.3333, 0.5, 0.1676], ["Si", 0.5, 0.8333, 0.1676], ["Si", 0.5, 0.3333, 0.1676], ["Si", 0.6667, 0.6667, 0.1676], ["Si", 0.8333, 0.0, 0.1676], ["Si", 0.6667, 0.1667, 0.1676], ["Si", 0.8333, 0.5, 0.1676], ["Si", 0.0, 0.8333, 0.1676], ["Si", 0.0, 0.3333, 0.1676], ["C", 1.0, 0.5, 0.1815], ["C", 0.1667, 0.8333, 0.1815], ["C", 0.0, 0.0, 0.1815], ["C", 0.1667, 0.3333, 0.1815], ["C", 0.3333, 0.6667, 0.1815], ["C", 0.3333, 0.1667, 0.1815], ["C", 0.5, 0.5, 0.1815], ["C", 0.6667, 0.8333, 0.1815], ["C", 0.5, 1.0, 0.1815], ["C", 0.6667, 0.3333, 0.1815], ["C", 0.8333, 0.6667, 0.1815], ["C", 0.8333, 0.1667, 0.1815], ["Si", 1.0, 0.5, 0.2235], ["Si", 0.1667, 0.8333, 0.2235], ["Si", 0.0, 0.0, 0.2235], ["Si", 0.1667, 0.3333, 0.2235], ["Si", 0.3333, 0.6667, 0.2235], ["Si", 0.3333, 0.1667, 0.2235], ["Si", 0.5, 0.5, 0.2235], ["Si", 0.6667, 0.8333, 0.2235], ["Si", 0.5, 1.0, 0.2235], ["Si", 0.6667, 0.3333, 0.2235], ["Si", 0.8333, 0.6667, 0.2235], ["Si", 0.8333, 0.1667, 0.2235], ["C", 0.1667, 0.6667, 0.2375], ["C", 0.3333, 0.0, 0.2375], ["C", 0.1667, 0.1667, 0.2375], ["C", 0.3333, 0.5, 0.2375], ["C", 0.5, 0.8333, 0.2375], ["C", 0.5, 0.3333, 0.2375], ["C", 0.6667, 0.6667, 0.2375], ["C", 0.8333, 0.0, 0.2375], ["C", 0.6667, 0.1667, 0.2375], ["C", 0.8333, 0.5, 0.2375], ["C", 0.0, 0.8333, 0.2375], ["C", 0.0, 0.3333, 0.2375], ["H", 0.1667, 0.6667, 0.2612], ["H", 0.3333, 0.0, 0.2612], ["H", 0.1667, 0.1667, 0.2612], ["H", 0.3333, 0.5, 0.2612], ["H", 0.5, 0.8333, 0.2612], ["H", 0.5, 0.3333, 0.2612], ["H", 0.6667, 0.6667, 0.2612], ["H", 0.8333, 0.0, 0.2612], ["H", 0.6667, 0.1667, 0.2612], ["H", 0.8333, 0.5, 0.2612], ["H", 0.0, 0.8333, 0.2612], ["H", 0.0, 0.3333, 0.2612], ["Ga", 0.9114, 0.8681, 0.7797], ["O", 0.5453, 0.2369, 0.7507], ["O", 0.6445, 0.5338, 0.7546], ["Al", 0.6478, 0.1577, 0.9397], ["O", 0.7819, 0.8902, 0.7545], ["O", 0.8093, 0.7635, 0.6973], ["O", 0.8862, 0.2068, 0.802], ["O", 0.4744, 0.982, 0.6449], ["O", 0.084, 0.8589, 0.9009], ["Ga", 0.6397, 0.6615, 0.6704], ["O", 0.8525, 0.5729, 0.917], ["O", 0.3245, 0.2744, 0.7447], ["Ga", 0.7748, 0.8168, 0.8373], ["Ga", 0.5494, 0.2187, 0.791], ["Ga", 0.8713, 0.9421, 0.7169], ["Ga", 0.5996, 0.5842, 0.8752], ["O", 0.0152, 0.2647, 0.9065], ["O", 0.836, 0.6823, 0.6455], ["O", 0.1367, 0.7871, 0.8445], ["Al", 0.2906, 0.4451, 0.8312], ["Al", 0.2561, 0.1795, 0.7796], ["Ga", 0.4888, 0.0714, 0.7237], ["Ga", 0.4925, 0.8305, 0.6643], ["O", 0.7727, 0.3972, 0.7921], ["O", 0.926, 0.9719, 0.8196], ["O", 0.5239, 0.0257, 0.9641], ["Ga", 0.7246, 0.3831, 0.6835], ["O", 0.7924, 0.7093, 0.8048], ["O", 0.174, 0.8555, 0.6438], ["O", 0.8324, 0.6689, 0.9659], ["O", 0.4298, 0.8742, 0.857], ["O", 0.5799, 0.1259, 0.8214], ["O", 0.0257, 0.5176, 0.6443], ["Al", 0.438, 0.6045, 0.9377], ["O", 0.3392, 0.1035, 0.8576], ["O", 0.8441, 0.1593, 0.6445], ["O", 0.5187, 0.5159, 0.6457], ["Ga", 0.4769, 0.9096, 0.8963], ["O", 0.4076, 0.4318, 0.8572], ["Al", 0.7884, 0.1819, 0.7246], ["O", 0.5296, 0.373, 0.8098], ["O", 0.1836, 0.1316, 0.9107], ["O", 0.9932, 0.9937, 0.6465], ["O", 0.3381, 0.6448, 0.9636], ["O", 0.0956, 0.5342, 0.9165], ["O", 0.4177, 0.8861, 0.7], ["O", 0.6353, 0.052, 0.7481], ["Al", 0.4723, 0.7801, 0.8285], ["O", 0.1191, 0.8726, 0.6966], ["Ga", 0.7942, 0.6174, 0.725], ["Al", 0.3828, 0.7137, 0.7151], ["Al", 0.1502, 0.4897, 0.665], ["O", 0.6231, 0.4117, 0.8745], ["O", 0.1566, 0.3391, 0.6466], ["O", 0.0586, 0.0893, 0.7049], ["O", 0.7756, 0.2727, 0.9095], ["O", 0.3087, 0.4453, 0.9168], ["Ga", 0.3366, 0.9624, 0.8295], ["O", 0.0046, 0.3486, 0.6911], ["O", 0.824, 0.1916, 0.9622], ["O", 0.9821, 0.4896, 0.9662], ["Ga", 0.7938, 0.4264, 0.8887], ["Ga", 0.6882, 0.5319, 0.943], ["O", 0.484, 0.7545, 0.9123], ["O", 0.216, 0.5792, 0.7005], ["Al", 0.1634, 0.4416, 0.8958], ["O", 0.2711, 0.9852, 0.745], ["O", 0.6585, 0.8183, 0.9623], ["Al", 0.7219, 0.0897, 0.8241], ["Ga", 0.998, 0.8336, 0.6645], ["Al", 0.8339, 0.1251, 0.8952], ["Ga", 0.2634, 0.6635, 0.7805], ["O", 0.3313, 0.1935, 0.9629], ["O", 0.0651, 0.0682, 0.7732], ["O", 0.5875, 0.7293, 0.8515], ["O", 0.5012, 0.5035, 0.9634], ["O", 0.9283, 0.3358, 0.7465], ["O", 0.9391, 0.545, 0.8627], ["Ga", 0.2251, 0.0947, 0.7172], ["Ga", 0.2535, 0.2753, 0.9394], ["O", 0.3668, 0.604, 0.81], ["O", 0.6508, 0.8255, 0.6449], ["O", 0.137, 0.6426, 0.7474], ["O", 0.9468, 0.7616, 0.7504], ["O", 0.3303, 0.1486, 0.6432], ["Ga", 0.7004, 0.5221, 0.793], ["Ga", 0.1001, 0.5939, 0.8394], ["O", 0.1812, 0.4857, 0.8571], ["O", 0.3271, 0.6636, 0.6453], ["O", 0.4363, 0.0447, 0.911], ["O", 0.4287, 0.7321, 0.7534], ["Al", 0.3323, 0.01, 0.6636], ["O", 0.1986, 0.2817, 0.8089], ["Ga", 0.9891, 0.3476, 0.9425], ["O", 0.8497, 0.9553, 0.9074], ["Al", 0.0347, 0.4832, 0.7191], ["O", 0.1428, 0.8043, 0.9613], ["O", 0.8137, 0.0621, 0.7017], ["O", 0.3475, 0.8259, 0.8046], ["Al", 0.6747, 0.8542, 0.9246], ["O", 0.6643, 0.0176, 0.9157], ["O", 0.7931, 0.0946, 0.8582], ["Al", 0.9868, 0.7342, 0.8707], ["Ga", 0.2766, 0.0373, 0.8963], ["Ga", 0.6101, 0.8861, 0.7654], ["O", 0.6594, 0.3376, 0.9607], ["O", 0.0057, 0.9997, 0.9625], ["Al", 0.919, 0.3746, 0.7846], ["O", 0.618, 0.465, 0.7015], ["O", 0.8182, 0.7231, 0.8664], ["O", 0.6359, 0.9071, 0.8071], ["O", 0.081, 0.5207, 0.8011], ["Al", 0.0134, 0.145, 0.8038], ["Ga", 0.467, 0.2974, 0.8485], ["Ga", 0.0305, 0.6433, 0.9387], ["O", 0.1367, 0.3209, 0.9642], ["Al", 0.5158, 0.3721, 0.7348], ["O", 0.673, 0.2156, 0.7032], ["Ga", 0.9738, 0.1739, 0.6732], ["Ga", 0.0116, 0.9655, 0.9234], ["O", 0.3399, 0.102, 0.8001], ["Ga", 0.127, 0.8041, 0.7344], ["O", 0.3879, 0.1256, 0.6961], ["O", 0.6822, 0.3451, 0.6454], ["O", 0.6163, 0.6257, 0.9163], ["O", 0.8917, 0.5262, 0.7076], ["O", 0.5214, 0.7126, 0.6937]]}, "structure_after_r2scan": {"lattice_angstrom": [[9.228, 5.328, 0.0], [-9.228, 5.328, 0.0], [0.0, 0.0, 45.066]], "sites_fractional": [["Si", 0.0029, 0.5012, 0.6088], ["Si", 0.1688, 0.835, 0.6063], ["Si", 0.9989, 0.9992, 0.6087], ["Si", 0.1651, 0.3323, 0.609], ["Si", 0.3319, 0.6646, 0.6078], ["Si", 0.3337, 0.1655, 0.6084], ["Si", 0.5037, 0.5011, 0.6096], ["Si", 0.6674, 0.8328, 0.6074], ["Si", 0.4986, 0.9986, 0.6071], ["Si", 0.6699, 0.3355, 0.6096], ["Si", 0.8337, 0.6666, 0.6079], ["Si", 0.8363, 0.1665, 0.6086], ["C", 0.1681, 0.6677, 0.5939], ["C", 0.3349, 0.0005, 0.593], ["C", 0.1659, 0.1666, 0.5953], ["C", 0.3339, 0.4983, 0.5953], ["C", 0.4999, 0.8321, 0.5944], ["C", 0.5014, 0.3336, 0.5953], ["C", 0.6681, 0.667, 0.5941], ["C", 0.8336, 0.9987, 0.5942], ["C", 0.6673, 0.1663, 0.5955], ["C", 0.8357, 0.5012, 0.5949], ["C", 0.0004, 0.8336, 0.5943], ["C", 0.0011, 0.3342, 0.5941], ["Si", 0.1668, 0.6666, 0.5521], ["Si", 0.3339, 0.0003, 0.5517], ["Si", 0.1662, 0.1669, 0.5527], ["Si", 0.3331, 0.4992, 0.5528], ["Si", 0.4998, 0.833, 0.5522], ["Si", 0.5003, 0.3335, 0.553], ["Si", 0.6669, 0.6665, 0.5523], ["Si", 0.8336, 0.9997, 0.5523], ["Si", 0.6667, 0.1668, 0.5528], ["Si", 0.8338, 0.5001, 0.5527], ["Si", 0.9997, 0.8334, 0.5522], ["Si", 0.0002, 0.3335, 0.5525], ["C", 0.1667, 0.5, 0.5384], ["C", 0.3333, 0.8333, 0.5384], ["C", 0.1667, 1.0, 0.5384], ["C", 0.3333, 0.3333, 0.5384], ["C", 0.5, 0.6667, 0.5384], ["C", 0.5, 0.1667, 0.5384], ["C", 0.6667, 0.5, 0.5384], ["C", 0.8333, 0.8333, 0.5384], ["C", 0.6667, 1.0, 0.5384], ["C", 0.8333, 0.3333, 0.5384], ["C", 0.0, 0.6667, 0.5384], ["C", 0.0, 0.1667, 0.5384], ["Si", 0.1667, 0.5, 0.4964], ["Si", 0.3333, 0.8333, 0.4964], ["Si", 0.1667, 1.0, 0.4964], ["Si", 0.3333, 0.3333, 0.4964], ["Si", 0.5, 0.6667, 0.4964], ["Si", 0.5, 0.1667, 0.4964], ["Si", 0.6667, 0.5, 0.4964], ["Si", 0.8333, 0.8333, 0.4964], ["Si", 0.6667, 1.0, 0.4964], ["Si", 0.8333, 0.3333, 0.4964], ["Si", 0.0, 0.6667, 0.4964], ["Si", 0.0, 0.1667, 0.4964], ["C", 0.1667, 0.6667, 0.4824], ["C", 0.3333, 0.0, 0.4824], ["C", 0.1667, 0.1667, 0.4824], ["C", 0.3333, 0.5, 0.4824], ["C", 0.5, 0.8333, 0.4824], ["C", 0.5, 0.3333, 0.4824], ["C", 0.6667, 0.6667, 0.4824], ["C", 0.8333, 0.0, 0.4824], ["C", 0.6667, 0.1667, 0.4824], ["C", 0.8333, 0.5, 0.4824], ["C", 0.0, 0.8333, 0.4824], ["C", 0.0, 0.3333, 0.4824], ["Si", 0.1667, 0.6667, 0.4405], ["Si", 0.3333, 0.0, 0.4405], ["Si", 0.1667, 0.1667, 0.4405], ["Si", 0.3333, 0.5, 0.4405], ["Si", 0.5, 0.8333, 0.4405], ["Si", 0.5, 0.3333, 0.4405], ["Si", 0.6667, 0.6667, 0.4405], ["Si", 0.8333, 0.0, 0.4405], ["Si", 0.6667, 0.1667, 0.4405], ["Si", 0.8333, 0.5, 0.4405], ["Si", 0.0, 0.8333, 0.4405], ["Si", 0.0, 0.3333, 0.4405], ["C", 1.0, 0.5, 0.4266], ["C", 0.1667, 0.8333, 0.4266], ["C", 0.0, 0.0, 0.4266], ["C", 0.1667, 0.3333, 0.4266], ["C", 0.3333, 0.6667, 0.4266], ["C", 0.3333, 0.1667, 0.4266], ["C", 0.5, 0.5, 0.4266], ["C", 0.6667, 0.8333, 0.4266], ["C", 0.5, 1.0, 0.4266], ["C", 0.6667, 0.3333, 0.4266], ["C", 0.8333, 0.6667, 0.4266], ["C", 0.8333, 0.1667, 0.4266], ["Si", 1.0, 0.5, 0.3846], ["Si", 0.1667, 0.8333, 0.3846], ["Si", 0.0, 0.0, 0.3846], ["Si", 0.1667, 0.3333, 0.3846], ["Si", 0.3333, 0.6667, 0.3846], ["Si", 0.3333, 0.1667, 0.3846], ["Si", 0.5, 0.5, 0.3846], ["Si", 0.6667, 0.8333, 0.3846], ["Si", 0.5, 1.0, 0.3846], ["Si", 0.6667, 0.3333, 0.3846], ["Si", 0.8333, 0.6667, 0.3846], ["Si", 0.8333, 0.1667, 0.3846], ["C", 0.1667, 0.6667, 0.3706], ["C", 0.3333, 0.0, 0.3706], ["C", 0.1667, 0.1667, 0.3706], ["C", 0.3333, 0.5, 0.3706], ["C", 0.5, 0.8333, 0.3706], ["C", 0.5, 0.3333, 0.3706], ["C", 0.6667, 0.6667, 0.3706], ["C", 0.8333, 0.0, 0.3706], ["C", 0.6667, 0.1667, 0.3706], ["C", 0.8333, 0.5, 0.3706], ["C", 0.0, 0.8333, 0.3706], ["C", 0.0, 0.3333, 0.3706], ["H", 0.1667, 0.6667, 0.3469], ["H", 0.3333, 0.0, 0.3469], ["H", 0.1667, 0.1667, 0.3469], ["H", 0.3333, 0.5, 0.3469], ["H", 0.5, 0.8333, 0.3469], ["H", 0.5, 0.3333, 0.3469], ["H", 0.6667, 0.6667, 0.3469], ["H", 0.8333, 0.0, 0.3469], ["H", 0.6667, 0.1667, 0.3469], ["H", 0.8333, 0.5, 0.3469], ["H", 0.0, 0.8333, 0.3469], ["H", 0.0, 0.3333, 0.3469], ["Si", 0.9966, 0.499, 0.0029], ["Si", 0.1627, 0.8278, 0.9978], ["Si", 0.0005, 0.9982, 0.9987], ["Si", 0.1614, 0.3304, 0.0015], ["Si", 0.3338, 0.663, 0.9989], ["Si", 0.332, 0.17, 0.9988], ["Si", 0.4994, 0.4994, 0.0008], ["Si", 0.6642, 0.8313, 0.9986], ["Si", 0.5014, 0.0024, 0.9989], ["Si", 0.6648, 0.3341, 0.999], ["Si", 0.8333, 0.6689, 0.0019], ["Si", 0.8298, 0.1677, 1.0], ["C", 0.1673, 0.6655, 0.0134], ["C", 0.3304, 0.9991, 0.0114], ["C", 0.1644, 0.1654, 0.0138], ["C", 0.3312, 0.4963, 0.014], ["C", 0.4987, 0.8332, 0.0129], ["C", 0.5, 0.3333, 0.0136], ["C", 0.6647, 0.667, 0.0143], ["C", 0.8324, 0.0001, 0.012], ["C", 0.6661, 0.1692, 0.014], ["C", 0.83, 0.4994, 0.0146], ["C", 0.0012, 0.8341, 0.0139], ["C", 0.9966, 0.3316, 0.0147], ["Si", 0.1675, 0.6673, 0.0556], ["Si", 0.3323, 0.9995, 0.0546], ["Si", 0.1663, 0.1661, 0.0557], ["Si", 0.3331, 0.4992, 0.0559], ["Si", 0.4997, 0.8333, 0.0551], ["Si", 0.5003, 0.3332, 0.0557], ["Si", 0.666, 0.6669, 0.0559], ["Si", 0.8329, 0.9998, 0.055], ["Si", 0.6666, 0.1675, 0.0557], ["Si", 0.8319, 0.4993, 0.0562], ["Si", 0.0008, 0.834, 0.0556], ["Si", 0.9992, 0.3325, 0.0564], ["C", 0.1667, 0.5, 0.0697], ["C", 0.3333, 0.8333, 0.0697], ["C", 0.1667, 1.0, 0.0697], ["C", 0.3333, 0.3333, 0.0697], ["C", 0.5, 0.6667, 0.0697], ["C", 0.5, 0.1667, 0.0697], ["C", 0.6667, 0.5, 0.0697], ["C", 0.8333, 0.8333, 0.0697], ["C", 0.6667, 1.0, 0.0697], ["C", 0.8333, 0.3333, 0.0697], ["C", 0.0, 0.6667, 0.0697], ["C", 0.0, 0.1667, 0.0697], ["Si", 0.1667, 0.5, 0.1117], ["Si", 0.3333, 0.8333, 0.1117], ["Si", 0.1667, 1.0, 0.1117], ["Si", 0.3333, 0.3333, 0.1117], ["Si", 0.5, 0.6667, 0.1117], ["Si", 0.5, 0.1667, 0.1117], ["Si", 0.6667, 0.5, 0.1117], ["Si", 0.8333, 0.8333, 0.1117], ["Si", 0.6667, 1.0, 0.1117], ["Si", 0.8333, 0.3333, 0.1117], ["Si", 0.0, 0.6667, 0.1117], ["Si", 0.0, 0.1667, 0.1117], ["C", 0.1667, 0.6667, 0.1257], ["C", 0.3333, 0.0, 0.1257], ["C", 0.1667, 0.1667, 0.1257], ["C", 0.3333, 0.5, 0.1257], ["C", 0.5, 0.8333, 0.1257], ["C", 0.5, 0.3333, 0.1257], ["C", 0.6667, 0.6667, 0.1257], ["C", 0.8333, 0.0, 0.1257], ["C", 0.6667, 0.1667, 0.1257], ["C", 0.8333, 0.5, 0.1257], ["C", 0.0, 0.8333, 0.1257], ["C", 0.0, 0.3333, 0.1257], ["Si", 0.1667, 0.6667, 0.1676], ["Si", 0.3333, 0.0, 0.1676], ["Si", 0.1667, 0.1667, 0.1676], ["Si", 0.3333, 0.5, 0.1676], ["Si", 0.5, 0.8333, 0.1676], ["Si", 0.5, 0.3333, 0.1676], ["Si", 0.6667, 0.6667, 0.1676], ["Si", 0.8333, 0.0, 0.1676], ["Si", 0.6667, 0.1667, 0.1676], ["Si", 0.8333, 0.5, 0.1676], ["Si", 0.0, 0.8333, 0.1676], ["Si", 0.0, 0.3333, 0.1676], ["C", 1.0, 0.5, 0.1815], ["C", 0.1667, 0.8333, 0.1815], ["C", 0.0, 0.0, 0.1815], ["C", 0.1667, 0.3333, 0.1815], ["C", 0.3333, 0.6667, 0.1815], ["C", 0.3333, 0.1667, 0.1815], ["C", 0.5, 0.5, 0.1815], ["C", 0.6667, 0.8333, 0.1815], ["C", 0.5, 1.0, 0.1815], ["C", 0.6667, 0.3333, 0.1815], ["C", 0.8333, 0.6667, 0.1815], ["C", 0.8333, 0.1667, 0.1815], ["Si", 1.0, 0.5, 0.2235], ["Si", 0.1667, 0.8333, 0.2235], ["Si", 0.0, 0.0, 0.2235], ["Si", 0.1667, 0.3333, 0.2235], ["Si", 0.3333, 0.6667, 0.2235], ["Si", 0.3333, 0.1667, 0.2235], ["Si", 0.5, 0.5, 0.2235], ["Si", 0.6667, 0.8333, 0.2235], ["Si", 0.5, 1.0, 0.2235], ["Si", 0.6667, 0.3333, 0.2235], ["Si", 0.8333, 0.6667, 0.2235], ["Si", 0.8333, 0.1667, 0.2235], ["C", 0.1667, 0.6667, 0.2375], ["C", 0.3333, 0.0, 0.2375], ["C", 0.1667, 0.1667, 0.2375], ["C", 0.3333, 0.5, 0.2375], ["C", 0.5, 0.8333, 0.2375], ["C", 0.5, 0.3333, 0.2375], ["C", 0.6667, 0.6667, 0.2375], ["C", 0.8333, 0.0, 0.2375], ["C", 0.6667, 0.1667, 0.2375], ["C", 0.8333, 0.5, 0.2375], ["C", 0.0, 0.8333, 0.2375], ["C", 0.0, 0.3333, 0.2375], ["H", 0.1667, 0.6667, 0.2612], ["H", 0.3333, 0.0, 0.2612], ["H", 0.1667, 0.1667, 0.2612], ["H", 0.3333, 0.5, 0.2612], ["H", 0.5, 0.8333, 0.2612], ["H", 0.5, 0.3333, 0.2612], ["H", 0.6667, 0.6667, 0.2612], ["H", 0.8333, 0.0, 0.2612], ["H", 0.6667, 0.1667, 0.2612], ["H", 0.8333, 0.5, 0.2612], ["H", 0.0, 0.8333, 0.2612], ["H", 0.0, 0.3333, 0.2612], ["Ga", 0.9194, 0.8702, 0.7801], ["O", 0.5472, 0.2238, 0.7506], ["O", 0.6508, 0.5245, 0.755], ["Al", 0.6581, 0.1578, 0.9408], ["O", 0.7926, 0.8883, 0.7535], ["O", 0.8167, 0.762, 0.6967], ["O", 0.9001, 0.205, 0.8015], ["O", 0.4729, 0.9743, 0.6446], ["O", 0.0898, 0.857, 0.9008], ["Ga", 0.6452, 0.66, 0.6693], ["O", 0.8592, 0.5718, 0.9174], ["O", 0.3319, 0.2618, 0.7412], ["Ga", 0.7874, 0.8152, 0.8375], ["Ga", 0.5678, 0.2207, 0.7917], ["Ga", 0.878, 0.9407, 0.7161], ["Ga", 0.6117, 0.5867, 0.876], ["O", 0.0215, 0.2646, 0.9069], ["O", 0.8358, 0.6796, 0.6452], ["O", 0.1466, 0.7856, 0.8453], ["Al", 0.3014, 0.4522, 0.8338], ["Al", 0.2651, 0.1197, 0.7707], ["Ga", 0.5293, 0.0812, 0.7202], ["Ga", 0.4957, 0.8249, 0.6644], ["O", 0.7845, 0.3949, 0.7906], ["O", 0.9321, 0.9705, 0.8192], ["O", 0.5277, 0.0258, 0.9639], ["Ga", 0.7439, 0.3934, 0.6819], ["O", 0.8034, 0.7081, 0.8045], ["O", 0.1717, 0.8506, 0.6432], ["O", 0.8368, 0.6698, 0.9659], ["O", 0.4454, 0.8782, 0.8567], ["O", 0.5987, 0.1268, 0.8215], ["O", 0.0238, 0.5105, 0.6447], ["Al", 0.4421, 0.6037, 0.9384], ["O", 0.3502, 0.106, 0.8577], ["O", 0.8461, 0.161, 0.6439], ["O", 0.5186, 0.5137, 0.6454], ["Ga", 0.4843, 0.9081, 0.8967], ["O", 0.4258, 0.4413, 0.8581], ["Al", 0.832, 0.2029, 0.7195], ["O", 0.5474, 0.3711, 0.8111], ["O", 0.1875, 0.1286, 0.9108], ["O", 0.9935, 0.992, 0.6461], ["O", 0.3403, 0.6443, 0.9635], ["O", 0.1001, 0.535, 0.917], ["O", 0.4316, 0.8824, 0.7007], ["O", 0.6648, 0.0594, 0.7449], ["Al", 0.487, 0.7838, 0.8283], ["O", 0.1278, 0.8724, 0.6955], ["Ga", 0.7976, 0.6144, 0.7252], ["Al", 0.3899, 0.7085, 0.7157], ["Al", 0.1574, 0.4917, 0.664], ["O", 0.632, 0.4101, 0.8757], ["O", 0.1558, 0.3359, 0.6466], ["O", 0.0662, 0.0882, 0.7031], ["O", 0.7832, 0.2706, 0.9103], ["O", 0.3142, 0.4436, 0.9173], ["Ga", 0.3555, 0.9654, 0.8305], ["O", 0.9962, 0.3349, 0.6933], ["O", 0.8277, 0.1897, 0.9626], ["O", 0.9838, 0.4872, 0.9664], ["Ga", 0.8023, 0.4245, 0.8896], ["Ga", 0.6933, 0.5308, 0.9436], ["O", 0.4896, 0.751, 0.912], ["O", 0.2225, 0.5704, 0.7], ["Al", 0.1695, 0.4433, 0.897], ["O", 0.2488, 0.9847, 0.7455], ["O", 0.6598, 0.8163, 0.9625], ["Al", 0.7399, 0.0894, 0.8239], ["Ga", 0.9987, 0.8309, 0.6642], ["Al", 0.842, 0.1205, 0.8957], ["Ga", 0.2778, 0.6665, 0.7816], ["O", 0.3346, 0.1932, 0.963], ["O", 0.08, 0.0678, 0.7749], ["O", 0.6015, 0.7335, 0.8513], ["O", 0.5063, 0.5038, 0.9635], ["O", 0.9496, 0.3453, 0.7469], ["O", 0.9457, 0.5414, 0.8628], ["Ga", 0.2364, 0.0967, 0.7126], ["Ga", 0.2547, 0.2723, 0.9398], ["O", 0.378, 0.6072, 0.8109], ["O", 0.6525, 0.8234, 0.6446], ["O", 0.157, 0.6521, 0.7459], ["O", 0.9488, 0.7563, 0.7502], ["O", 0.3269, 0.1429, 0.6437], ["Ga", 0.7127, 0.5203, 0.7936], ["Ga", 0.1098, 0.5942, 0.84], ["O", 0.1977, 0.4995, 0.8592], ["O", 0.3262, 0.6597, 0.6451], ["O", 0.4357, 0.0366, 0.9107], ["O", 0.4423, 0.7333, 0.7536], ["Al", 0.3327, 0.002, 0.6624], ["O", 0.1968, 0.2892, 0.8167], ["Ga", 0.992, 0.3456, 0.9431], ["O", 0.8566, 0.9521, 0.9078], ["Al", 0.0474, 0.4887, 0.7197], ["O", 0.1465, 0.8051, 0.9614], ["O", 0.82, 0.0547, 0.6988], ["O", 0.3627, 0.8314, 0.8042], ["Al", 0.6807, 0.8492, 0.9247], ["O", 0.6709, 0.0148, 0.9159], ["O", 0.8061, 0.0939, 0.8585], ["Al", 0.9953, 0.73, 0.8713], ["Ga", 0.28, 0.0349, 0.896], ["Ga", 0.625, 0.8936, 0.7645], ["O", 0.6642, 0.3379, 0.9608], ["O", 0.0099, 0.0011, 0.9627], ["Al", 0.9334, 0.3729, 0.7851], ["O", 0.629, 0.4618, 0.7016], ["O", 0.8271, 0.7187, 0.8663], ["O", 0.648, 0.9085, 0.806], ["O", 0.0919, 0.527, 0.8009], ["Al", 0.035, 0.1495, 0.8057], ["Ga", 0.4764, 0.301, 0.8493], ["Ga", 0.035, 0.6421, 0.9397], ["O", 0.1386, 0.3193, 0.9642], ["Al", 0.5248, 0.3646, 0.7348], ["O", 0.6991, 0.2276, 0.7018], ["Ga", 0.9796, 0.1663, 0.6704], ["Ga", 0.0175, 0.961, 0.9243], ["O", 0.357, 0.0964, 0.7998], ["Ga", 0.1252, 0.7999, 0.7335], ["O", 0.4008, 0.1117, 0.6954], ["O", 0.6805, 0.3436, 0.6452], ["O", 0.6267, 0.6291, 0.9167], ["O", 0.9071, 0.5343, 0.7071], ["O", 0.5233, 0.7025, 0.6932]]}, "definitions": "The barrier for holes is the channel's valence edge less the insulator's, and that for electrons is the insulator's conduction edge less the channel's. By our own rule, the glass's valence edge passes over one filled level for every 20 anions, which in oxides usually puts it 0.2 to 0.7 eV under the highest, and with nitrogen can put it further. Its conduction edge passes over up to as many empty levels that are spread over fewer than ten atoms.", "run_times": ["r²SCAN and HSE06 on the channel's crystal (8 atoms): 8 s on 16 vCPUs (Intel Xeon).", "melt, quench and vibrations of the glass with PET-MAD, 6 runs (125 atoms): 1,431 to 3,516 s each on 4 vCPUs (AMD EPYC, Intel Xeon).", "r²SCAN relaxation of the glass in the DFT code, 6 runs (125 atoms): 185 to 654 s each on 16 vCPUs (AMD EPYC, Intel Xeon).", "levels of the glass in the DFT code, once with HSE06 and twice with dielectric-dependent PBE0, 6 runs (125 atoms): 289 to 630 s each on 16 vCPUs (AMD EPYC, Intel Xeon).", "melt and quench of the insulator on the channel with PET-MAD, 10 runs (295 atoms): 761 to 2,225 s each on 16 vCPUs (AMD EPYC, Intel Xeon).", "r²SCAN relaxation of the stack in the DFT code, 10 runs (391 atoms): 231 to 528 s each on 16 vCPUs (Intel Xeon)."]}